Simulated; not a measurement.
{"formula": "YFeTeO6", "space_group": "P-31c", "property": "refractive index and optical absorption", "method": {"name": "r²SCAN+U by independent particles, moved to HSE06's gap, without excitons, local fields, phonons or spin–orbit coupling", "program": "dft", "known_error": "We have no test on magnets, and in our tests on 54 other crystals with direct gaps over 1.2 eV, it missed the refractive index measured below the gap by 3% on average."}, "notes": ["In a magnet one shift for all transitions is crude, and those within an ion's own shell, which colour many such crystals, are missing. If p, d or f levels of Te form a band edge, spin–orbit coupling mixes them, which can brighten a weak or forbidden transition, though not one that parity forbids.", "The onsets share the error of HSE06's gap. In our tests on 44 magnetic insulators of 3d metals, HSE06 missed the measured gap, mostly an edge of absorption, by 0.7 eV on average, and was usually too wide.", "The remaining notes are on the crystal's structure and ground state.", "In our tests on oxides, the gap in r²SCAN with a U missed measured ones by 0.5 eV on average, and was about as often too wide as too narrow.", "r²SCAN+U can choose the wrong magnetic order, or give one to a crystal that really has none."], "caution": "Some of these results are doubtful; see the notes after them.", "values": {"refractive_index_at_long_wavelengths": 1.94, "electronic_permittivity": 3.78, "refractive_index_at_589_nm": 1.99, "refractive_index_at_589_nm_by_polarisation": {"across c": 2.02, "along c": 1.93}, "birefringence_at_long_wavelengths": 0.079, "birefringence_at_589_nm": 0.089, "abbe_number": 30, "onset_of_direct_absorption_at_1_per_μm_eV": 3.93, "onset_above_band_gap_eV": 0.06, "onset_of_direct_absorption_at_10_per_μm_eV": 4.61, "direct_absorption_at_589_nm_per_μm": 0, "efficiency_of_an_ideal_solar_cell_0.5_μm_thick_by_direct_absorption_percent": 0.1}, "structure": {"cell": {"a": 5.164, "c": 9.707}, "sites": [["Y", "2b", 0, 0, 0], ["Fe", "2c", "1/3", "2/3", 0.25], ["Te", "2d", "2/3", "1/3", 0.25], ["O", "12i", 0.0146, 0.3679, 0.6393]], "relaxed_in": "r²SCAN+U (U = 2.5 eV on Fe)", "starting_structure": "a guess, made by putting other elements into another crystal's structure, and relaxing or resizing it with learned potentials"}, "ground_state": {"method": "r²SCAN+U", "program": "dft", "energy_above_hull_meV_per_atom": 0, "magnetic_order": "antiferromagnetic"}, "notes_on_the_results": {"notes": ["Every transition is moved up by 1.07 eV, which makes the least direct gap 3.92 eV, as in HSE06. The band gap in HSE06 is 3.87 eV, and without phonons nothing is absorbed between the two.", "The transition across r²SCAN+U's least direct gap is forbidden or nearly so: its Kane energy 2|p|²/m is under 0.01 eV. The first transition at that point whose mean Kane energy is 1 eV or more lies 2.52 eV higher.", "The polarisations' onsets lie close together: their spread, from where one reaches 1 per μm to where all do, is 0.05 eV.", "Up to 11 eV, the mean ε₂, smoothed, has 5 peaks, of which the lowest in energy and the most prominent are 0.39 at 4.2 eV, 1.7 at 5.1 eV, 3.0 at 6.6 eV and 3.5 at 9.3 eV.", "The order of its spins splits polarisations that the given structure makes alike, so the spread of the onsets is unsure, and the birefringence may owe something to that order."]}, "run_times": {"this_property": ["HSE06 single point with band energies (36 atoms, 16 k-points, bands at 7 k-points, spin-polarised): 2.4 min on 16 vCPUs (AMD EPYC).", "r²SCAN+U single point with independent-particle optics, 2 runs (36 atoms, 128 k-points, spin-polarised): 1.9 min (1 k-point for the optics, 95 empty bands) and 95 min (140 empty bands) on 16 vCPUs (AMD EPYC).", "Together these used 27 vCPU-hours."]}}